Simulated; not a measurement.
{"formula": "TaHS2", "space_group": "R3m", "property": "relaxed structure and formation energy", "method": {"name": "r²SCAN+rVV10", "program": "dft", "known_error": "On layered crystals in our tests, it missed measured formation enthalpies by 0.08 eV per atom and volumes by 1.9% on average. Its competing phases and elements may have used any of our builds. Put on one zero, their energies agreed within 0.13 meV per atom in nine of ten, but about one magnetic run in fifty ended in another state."}, "notes": ["A learned potential took the relaxation's first steps, and DFT finished it. No distortion of lower symmetry was looked for, except any that an order of spins or orbitals brings, so the crystal may be unstable against one.", "The values with spin–orbit coupling rest on a further run, with no atom moved. All the others leave it out.", "The hull is built from a list of measured and predicted phases of these elements, in the same method. Most of those were relaxed by a learned potential and then loosely by DFT, which in a few left the potential's cell as it was.", "In our tests the cohesive energies of 22 transition metals missed by 0.4 eV per atom on average, and a compound carries its elements' errors in proportion.", "The formation energy leaves out zero-point energy, which matters with so much hydrogen.", "A label such as S1 counts that element's sites, in the structure's order.", "The formation energy is relative to bcc Ta, H₂ molecules and orthorhombic S₈.", "Our list of phases has no other structure of this formula, so none was compared.", "The gap in r²SCAN+rVV10 is typically 20 to 30% too narrow, by our tests.", "With spin–orbit coupling a gap in r²SCAN+rVV10 is usually too narrow, so it needn't be nearer the real one than the gap without."], "structure": {"cell": {"a": 3.325, "c": 18.994}, "sites": [["Ta", "3a", 0, 0, 0], ["H", "3a", 0, 0, 0.3331], ["S", "3a", 0, 0, 0.581], ["S", "3a", 0, 0, 0.7522]], "relaxed_in": "r²SCAN+rVV10", "before_relaxation": {"source": "a calculated one from the Alexandria database", "space_group": "R3m", "cell": {"a": 3.344, "c": 20.828}, "sites": [["Ta", "3a", 0, 0, 0], ["H", "3a", 0, 0, 0.3334], ["S", "3a", 0, 0, 0.5881], ["S", "3a", 0, 0, 0.7452]]}}, "values": {"formation_energy_eV_per_atom": -1.013, "energy_above_hull_meV_per_atom": 0, "cohesive_energy_eV_per_atom": 5.22, "band_gap_eV": 2.24, "gap_is_direct": false, "least_direct_gap_eV": 2.49, "density_g_per_cm3": 6.74, "volume_Å3_per_atom": 15.16, "magnetic_order": "none", "formation_energy_with_spin_orbit_eV_per_atom": -1.007, "band_gap_with_spin_orbit_eV": 2.14, "least_direct_gap_with_spin_orbit_eV": 2.46, "dimensions_of_bonding": 2, "is_polar": true, "nearest_neighbours_Å": {"Ta–H": 1.92, "H–S": 2.51, "Ta–S": 2.52}, "neighbours": {"Ta": "3 H at 1.92 Å and 6 S at 2.52 Å", "H": "3 Ta at 1.92 Å", "S1": "3 H at 2.51 Å and 3 Ta at 2.52 Å", "S2": "3 Ta at 2.52 Å"}, "shortest_distances_of_other_pairs_Å": {"Ta–Ta": 3.33}, "lowest_mixture_of_other_formulas": [{"formula": "TaS2", "space_group": "P6_3/mmc", "share_of_atoms": 0.75, "formation_energy_eV_per_atom": -1.209, "structure_is_from": "the Materials Project"}, {"formula": "H2", "space_group": "I4/mmm", "share_of_atoms": 0.25, "formation_energy_eV_per_atom": -0.004, "structure_is_from": "the Materials Project"}], "energy_above_that_mixture_meV_per_atom": -105}, "notes_on_the_results": {"notes": ["Through its 3 H and 6 S, Ta shares faces with 6 Ta.", "The strongest bonds, judged by their lengths, form layers, and the shortest contact between those is S–S at 3.63 Å.", "No moments survive from a start with parallel spins.", "The band gap is indirect, from a point near k = (0.06, 0.02, 1.5) to a point near k = (0.17, 0.17, 0). The least direct gap lies at a point near k = (0.03, 0, 1.5). Here k is in the reciprocal axes of the conventional cell."]}, "run_times": {"relaxation_and_ground_state": ["The learned potential PET-MAD, first guess at the structure, which DFT may not use (4 atoms): 15 s on 4 vCPUs (Intel Xeon).", "r²SCAN+rVV10 single point, 2 runs (4 atoms): 4 s (108 k-points) and 7 s (196 k-points, spin-polarised) on 4 vCPUs (Intel Xeon).", "r²SCAN+rVV10 relaxation, 2 runs (4 atoms): 8 s (196 k-points, 8 steps) and 14 s (722 k-points, 6 steps) on 4 vCPUs (Intel Xeon).", "r²SCAN+rVV10 single point with band energies, 4 runs (4 atoms, 196 k-points): from 5 s (bands at 50 k-points) to 10 s (bands at 152 k-points) on 4 vCPUs (Intel Xeon), summing to 27 s.", "r²SCAN+rVV10+SOC single point with band energies (4 atoms, 108 k-points, bands at 12 k-points): 6 s on 4 vCPUs (Intel Xeon).", "r²SCAN+rVV10+SOC single point with band energies (4 atoms, 108 k-points, with a search for the band edges over many further k-points): 5 s on 16 vCPUs (Intel Xeon).", "Together these used 6.7 vCPU-minutes."]}}